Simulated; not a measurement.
{"formula": "Mg(NO3)2", "space_group": "P-3m1", "property": "spin–orbit splittings at the band edges", "method": {"name": "r²SCAN with spin–orbit coupling", "program": "dft", "known_error": "In our tests on 11 semiconductors with no atom heavier than tellurium, r²SCAN's split-off energies were typically 5% under the measured ones (in Carrier and Wei, arXiv:cond-mat/0403409), while its gaps are usually too narrow, and its spin splittings have had only one test against measurement (Sakano et al., arXiv:1205.3005)."}, "notes": ["The bands, and so the gap, were made self-consistent with spin–orbit coupling, with no atom moved.", "The crystal has an inversion, which with time reversal keeps every level twofold, so no band's spins are split.", "The remaining notes are on the crystal's structure and ground state.", "The gap in r²SCAN+rVV10 is typically 20 to 30% too narrow, by our tests."], "caution": "The crystal's structure or ground state is in some doubt; see the notes after the results.", "values": {"r²SCAN_gap_without_the_coupling_eV": 2.47, "r²SCAN_gap_with_the_coupling_eV": 2.47, "valence_top_at": "Γ", "conduction_bottom_at": "Γ", "valence_spin_splitting_meV": 0, "valence_spin_splitting_coefficient_α_eV_Å": 0, "conduction_spin_splitting_meV": 0, "conduction_spin_splitting_coefficient_α_eV_Å": 0}, "structure": {"cell": {"a": 5.018, "c": 5.03}, "sites": [["Mg", "1a", 0, 0, 0], ["N", "2d", "1/3", "2/3", 0.2331], ["O", "6i", 0.1903, 0.8097, 0.2389]], "relaxed_in": "r²SCAN+rVV10", "starting_structure": "a calculated one from the Alexandria database"}, "ground_state": {"method": "r²SCAN+rVV10", "program": "dft", "energy_above_hull_meV_per_atom": 79, "magnetic_order": "none"}, "notes_on_the_results": {"notes": ["Without the coupling, neither edge is a threefold level that lies clear of the other bands, so no split-off energy is given.", "The remaining notes are on the crystal's structure and ground state.", "The crystal lies 79 meV per atom above another structure of this formula, one from the Materials Project in space group Pa-3."]}, "run_times": {"this_property": ["r²SCAN single point, 2 runs (9 atoms): 5 s (5×5×5 k-mesh) and 7 s (486 k-points) on 4 vCPUs (Intel Xeon).", "r²SCAN single point with band energies, 2 runs (9 atoms, 5×5×5 k-mesh): 5 s (bands at 4 k-points) and 8 s (bands at 75 k-points) on 4 vCPUs (Intel Xeon).", "r²SCAN+SOC single point with band energies (9 atoms, 5×5×5 k-mesh, with a search for the band edges over many further k-points): 11 s on 16 vCPUs (Intel Xeon).", "Together these used 4.6 vCPU-minutes."]}}